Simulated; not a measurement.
{"material": "Ir(001) on ReB₂(11−20) (rhenium diboride structure)", "family": "metal films on borides", "design": {"metal": "Ir(001)", "substrate": "ReB2(11-20)"}, "interface": "Ir(001) on ReB₂(11−20) (rhenium diboride structure)", "metal_structure": "fcc", "model": "A clean film on a clean face, at 0 K. It is strained to a common cell with at least six of its atoms to a layer, and never to a smaller one or a multiple of that, even where the two lattices match, so it usually meets the face at many different sites. The work of adhesion is the work to part them, or twice the metal's surface energy if that is less. The contact angle follows from it by the Young–Dupré equation.", "method": "r²SCAN+rVV10 with PAW at 450 eV, in the DFT code. The learned potential PET-MAD searched for the face's reconstruction and the film's placing, and DFT relaxed the lowest that it found, with the ceramic's lower half held and the film's outer layers rigid. There is no dipole correction. Each material's crystal and surface energy, and an insulator's band edges, were calculated once beforehand, and aren't among this design's timed runs.", "check_against_measurements": {"summary": "The work of adhesion was compared with published wetting, mostly read at second hand (Samsonov 1973, Passerone 2006 and 2007, and others). Nearly all is of liquid drops, whose works were divided by 0.78, the median ratio of the liquids' measured tensions to the calculated surface energies. On 18 pairs, changes were 1.21 J/m² off, against 1.36 for predicting none. All 18 were calculated to wet fully, though 13 were measured at over 90°, perhaps on oxidised faces. Each value is then twice the metal's surface energy, whatever the substrate. With one disputed pair, Cu on TiB₂, the method is no better than predicting no change. The height is unchecked. Those pairs are all on TiB₂, ZrB₂ and HfB₂, so the other borides are unchecked, as are films of Sb, Bi and compounds.", "properties": {"work of adhesion": {"bar": "missed, with an error in a change of 1.21 J/m² where at most 0.45 was allowed, and 55% of signs right where 80% were needed", "least_change_taken_as_resolved": "1.3 J/m²"}}}, "work_of_adhesion_J_per_m2": 5.89, "work_to_part_J_per_m2": 5.89, "work_to_part_before_sides_relax_J_per_m2": 7.13, "work_to_part_by_PET_MAD_J_per_m2": 4.81, "given_back_as_sides_relax_J_per_m2": {"film": 0.84, "ceramic": 0.4}, "contact_angle_degrees": 49, "metal_surface_energy_J_per_m2": 3.55, "ceramic_surface_energy_mean_of_both_faces_J_per_m2": 4.25, "first_layer_above_highest_ceramic_atom_angstrom": 1.93, "first_layer_to_nearest_ceramic_atom": {"Ir–Re": {"least_angstrom": 2.41, "mean_angstrom": 2.71, "film_atoms": 16, "film_atoms_near_the_least": 6, "near_means_within_angstrom": 0.35}, "Ir–B": {"least_angstrom": 2.15, "mean_angstrom": 2.48, "film_atoms": 16, "film_atoms_near_the_least": 10, "near_means_within_angstrom": 0.35}}, "in_the_top_angstrom_of_a_cell_of_the_bare_face": "4 B and 2 Re", "area_angstrom2": 112.3, "film_principal_strains": [-0.0184, -0.0276], "angle_as_laid_between_film_shortest_in_plane_bond_and_face_shortest_repeat_degrees": 44.7, "k_mesh": [4, 2, 1], "crystals": ["ReB₂ is indexed in P63/mmc, with a = 2.897 Å, c = 7.457 Å, as DFT relaxed it. It started from the Crystallography Open Database's entry 2310090, which PET-MAD relaxed first."], "structure_relaxed_by_PET_MAD": {"cell_angstrom": [[0.0, 7.457, 0.0], [-15.055, 0.0, 0.0], [0.0, 0.0, 26.049]], "elements": ["Re", "Re", "Re", "B", "B", "B", "B", "B", "B", "Re", "Re", "Re", "B", "B", "B", "B", "B", "B", "Re", "Re", "Re", "B", "B", "B", "B", "B", "B", "Re", "Re", "Re", "B", "B", "B", "B", "B", "B", "Re", "Re", "Re", "Re", "Re", "Re", "B", "B", "B", "B", "B", "B", "B", "B", "B", "B", "B", "B", "Re", "Re", "Re", "Re", "Re", "Re", "B", "B", "B", "B", "B", "B", "B", "B", "B", "B", "B", "B", "Re", "Re", "Re", "Re", "Re", "Re", "B", "B", "B", "B", "B", "B", "B", "B", "B", "B", "B", "B", "Re", "Re", "Re", "B", "B", "B", "B", "B", "B", "Re", "Re", "Re", "B", "B", "B", "B", "B", "B", "Ir", "Ir", "Ir", "Ir", "Ir", "Ir", "Ir", "Ir", "Ir", "Ir", "Ir", "Ir", "Ir", "Ir", "Ir", "Ir", "Ir", "Ir", "Ir", "Ir", "Ir", "Ir", "Ir", "Ir", "Ir", "Ir", "Ir", "Ir", "Ir", "Ir", "Ir", "Ir", "Ir", "Ir", "Ir", "Ir", "Ir", "Ir", "Ir", "Ir", "Ir", "Ir", "Ir", "Ir", "Ir", "Ir", "Ir", "Ir", "Ir", "Ir", "Ir", "Ir", "Ir", "Ir", "Ir", "Ir", "Ir", "Ir", "Ir", "Ir", "Ir", "Ir", "Ir", "Ir"], "positions_angstrom": [[-9.313, 1.864, 5.593], [-4.295, 1.864, 5.593], [-14.331, 1.864, 5.593], [-9.252, 4.031, 5.5], [-4.233, 4.031, 5.5], [-14.27, 4.031, 5.5], [-9.252, 7.153, 5.502], [-4.234, 7.153, 5.502], [-14.271, 7.153, 5.502], [-5.743, 5.593, 5.593], [-0.725, 5.593, 5.593], [-10.761, 5.593, 5.593], [-5.803, 3.425, 5.503], [-0.785, 3.425, 5.503], [-10.821, 3.425, 5.503], [-5.804, 0.302, 5.501], [-0.786, 0.302, 5.501], [-10.822, 0.302, 5.501], [-6.696, 1.864, 6.836], [-1.678, 1.864, 6.836], [-11.714, 1.864, 6.836], [-6.715, 4.088, 6.856], [-1.697, 4.088, 6.856], [-11.733, 4.088, 6.856], [-6.715, 7.097, 6.856], [-1.697, 7.097, 6.856], [-11.733, 7.097, 6.856], [-8.36, 5.592, 6.836], [-3.342, 5.592, 6.836], [-13.378, 5.592, 6.836], [-8.341, 3.369, 6.855], [-3.322, 3.369, 6.855], [-13.359, 3.369, 6.855], [-8.341, 0.36, 6.855], [-3.322, 0.36, 6.855], [-13.359, 0.36, 6.855], [-5.854, 5.593, 8.323], [-0.836, 5.593, 8.323], [-10.873, 5.593, 8.323], [-9.2, 1.864, 8.323], [-4.182, 1.864, 8.323], [-14.218, 1.864, 8.323], [-5.854, 3.37, 8.323], [-0.836, 3.37, 8.323], [-10.873, 3.37, 8.323], [-9.2, 4.087, 8.323], [-4.182, 4.087, 8.323], [-14.218, 4.087, 8.323], [-9.2, 7.098, 8.323], [-4.182, 7.098, 8.323], [-14.218, 7.098, 8.323], [-5.854, 0.358, 8.323], [-0.836, 0.358, 8.323], [-10.873, 0.358, 8.323], [-8.363, 5.592, 9.793], [-3.347, 5.591, 9.77], [-13.377, 5.591, 9.725], [-6.691, 1.863, 9.792], [-1.677, 1.863, 9.724], [-11.707, 1.863, 9.77], [-8.378, 3.371, 9.79], [-3.35, 3.372, 9.77], [-13.37, 3.376, 9.743], [-6.678, 4.085, 9.79], [-1.686, 4.08, 9.742], [-11.706, 4.084, 9.769], [-6.678, 7.1, 9.79], [-1.686, 7.106, 9.742], [-11.706, 7.101, 9.77], [-8.378, 0.357, 9.79], [-3.35, 0.356, 9.768], [-13.37, 0.352, 9.741], [-5.823, 5.591, 11.235], [-0.83, 5.592, 11.116], [-10.924, 5.59, 11.241], [-9.232, 1.861, 11.237], [-4.128, 1.862, 11.241], [-14.221, 1.862, 11.117], [-5.82, 3.356, 11.282], [-0.819, 3.387, 11.146], [-10.919, 3.383, 11.265], [-9.233, 4.1, 11.285], [-4.136, 4.073, 11.265], [-14.237, 4.069, 11.148], [-9.233, 7.085, 11.284], [-4.137, 7.111, 11.264], [-14.236, 7.116, 11.146], [-5.822, 0.372, 11.282], [-0.82, 0.341, 11.146], [-10.92, 0.344, 11.265], [-6.762, 1.862, 12.625], [-1.537, 1.862, 12.538], [-11.778, 1.861, 12.664], [-6.636, 4.105, 12.693], [-1.534, 4.124, 12.702], [-11.831, 4.087, 12.689], [-6.638, 7.078, 12.69], [-1.532, 7.06, 12.699], [-11.827, 7.092, 12.69], [-8.288, 5.59, 12.626], [-3.278, 5.591, 12.664], [-13.517, 5.591, 12.54], [-8.419, 3.346, 12.694], [-3.23, 3.363, 12.692], [-13.526, 3.329, 12.703], [-8.422, 0.38, 12.694], [-3.227, 0.36, 12.69], [-13.525, 0.394, 12.701], [-1.896, 9.32, 14.952], [-0.006, 7.452, 14.233], [-5.586, 9.318, 14.844], [-3.79, 7.424, 14.723], [-1.824, 5.588, 14.795], [-0.002, 11.183, 14.234], [-9.327, 9.319, 14.039], [-7.53, 7.453, 14.677], [-5.73, 5.592, 14.032], [-3.792, 11.213, 14.724], [-13.236, 9.319, 14.793], [-11.27, 7.484, 14.724], [-9.475, 5.59, 14.843], [-7.529, 11.186, 14.678], [-13.164, 5.59, 14.952], [-11.27, 11.155, 14.724], [-1.883, 11.215, 16.686], [-0.014, 9.319, 16.7], [-5.65, 11.203, 16.667], [-3.76, 9.318, 16.73], [-1.883, 7.421, 16.682], [0.008, 5.592, 16.7], [-9.412, 11.164, 16.666], [-7.555, 9.318, 16.63], [-5.65, 7.434, 16.666], [-3.784, 5.591, 16.696], [-13.179, 11.15, 16.684], [-11.277, 9.319, 16.695], [-9.413, 7.475, 16.666], [-7.508, 5.59, 16.63], [-13.179, 7.487, 16.686], [-11.302, 5.59, 16.732], [-1.885, 9.318, 18.632], [-0.003, 7.454, 18.632], [-5.649, 9.318, 18.632], [-3.767, 7.454, 18.632], [-1.885, 5.589, 18.632], [-0.003, 11.182, 18.632], [-9.412, 9.318, 18.632], [-7.53, 7.454, 18.632], [-5.649, 5.589, 18.632], [-3.767, 11.182, 18.632], [-13.176, 9.318, 18.632], [-11.294, 7.454, 18.632], [-9.412, 5.589, 18.632], [-7.53, 11.182, 18.632], [-13.176, 5.589, 18.632], [-11.294, 11.182, 18.632], [-1.885, 11.182, 20.549], [-0.003, 9.318, 20.549], [-5.649, 11.182, 20.549], [-3.767, 9.318, 20.549], [-1.885, 7.454, 20.549], [-0.003, 5.589, 20.549], [-9.412, 11.182, 20.549], [-7.53, 9.318, 20.549], [-5.649, 7.454, 20.549], [-3.767, 5.589, 20.549], [-13.176, 11.182, 20.549], [-11.294, 9.318, 20.549], [-9.412, 7.454, 20.549], [-7.53, 5.589, 20.549], [-13.176, 7.454, 20.549], [-11.294, 5.589, 20.549]]}, "structure_relaxed_by_DFT": {"cell_angstrom": [[0.0, 7.457, 0.0], [-15.055, 0.0, 0.0], [0.0, 0.0, 26.049]], "elements": ["Re", "Re", "Re", "B", "B", "B", "B", "B", "B", "Re", "Re", "Re", "B", "B", "B", "B", "B", "B", "Re", "Re", "Re", "B", "B", "B", "B", "B", "B", "Re", "Re", "Re", "B", "B", "B", "B", "B", "B", "Re", "Re", "Re", "Re", "Re", "Re", "B", "B", "B", "B", "B", "B", "B", "B", "B", "B", "B", "B", "Re", "Re", "Re", "Re", "Re", "Re", "B", "B", "B", "B", "B", "B", "B", "B", "B", "B", "B", "B", "Re", "Re", "Re", "Re", "Re", "Re", "B", "B", "B", "B", "B", "B", "B", "B", "B", "B", "B", "B", "Re", "Re", "Re", "B", "B", "B", "B", "B", "B", "Re", "Re", "Re", "B", "B", "B", "B", "B", "B", "Ir", "Ir", "Ir", "Ir", "Ir", "Ir", "Ir", "Ir", "Ir", "Ir", "Ir", "Ir", "Ir", "Ir", "Ir", "Ir", "Ir", "Ir", "Ir", "Ir", "Ir", "Ir", "Ir", "Ir", "Ir", "Ir", "Ir", "Ir", "Ir", "Ir", "Ir", "Ir", "Ir", "Ir", "Ir", "Ir", "Ir", "Ir", "Ir", "Ir", "Ir", "Ir", "Ir", "Ir", "Ir", "Ir", "Ir", "Ir", "Ir", "Ir", "Ir", "Ir", "Ir", "Ir", "Ir", "Ir", "Ir", "Ir", "Ir", "Ir", "Ir", "Ir", "Ir", "Ir"], "positions_angstrom": [[-9.313, 1.864, 5.593], [-4.295, 1.864, 5.593], [-14.331, 1.864, 5.593], [-9.252, 4.031, 5.5], [-4.233, 4.031, 5.5], [-14.27, 4.031, 5.5], [-9.252, 7.153, 5.502], [-4.234, 7.153, 5.502], [-14.271, 7.153, 5.502], [-5.743, 5.593, 5.593], [-0.725, 5.593, 5.593], [-10.761, 5.593, 5.593], [-5.803, 3.425, 5.503], [-0.785, 3.425, 5.503], [-10.821, 3.425, 5.503], [-5.804, 0.302, 5.501], [-0.786, 0.302, 5.501], [-10.822, 0.302, 5.501], [-6.696, 1.864, 6.836], [-1.678, 1.864, 6.836], [-11.714, 1.864, 6.836], [-6.715, 4.088, 6.856], [-1.697, 4.088, 6.856], [-11.733, 4.088, 6.856], [-6.715, 7.097, 6.856], [-1.697, 7.097, 6.856], [-11.733, 7.097, 6.856], [-8.36, 5.592, 6.836], [-3.342, 5.592, 6.836], [-13.378, 5.592, 6.836], [-8.341, 3.369, 6.855], [-3.322, 3.369, 6.855], [-13.359, 3.369, 6.855], [-8.341, 0.36, 6.855], [-3.322, 0.36, 6.855], [-13.359, 0.36, 6.855], [-5.854, 5.593, 8.323], [-0.836, 5.593, 8.323], [-10.873, 5.593, 8.323], [-9.2, 1.864, 8.323], [-4.182, 1.864, 8.323], [-14.218, 1.864, 8.323], [-5.854, 3.37, 8.323], [-0.836, 3.37, 8.323], [-10.873, 3.37, 8.323], [-9.2, 4.087, 8.323], [-4.182, 4.087, 8.323], [-14.218, 4.087, 8.323], [-9.2, 7.098, 8.323], [-4.182, 7.098, 8.323], [-14.218, 7.098, 8.323], [-5.854, 0.358, 8.323], [-0.836, 0.358, 8.323], [-10.873, 0.358, 8.323], [-8.357, 5.593, 9.791], [-3.346, 5.593, 9.768], [-13.364, 5.593, 9.716], [-6.698, 1.864, 9.791], [-1.691, 1.864, 9.716], [-11.709, 1.864, 9.768], [-8.377, 3.374, 9.796], [-3.355, 3.371, 9.771], [-13.362, 3.374, 9.735], [-6.678, 4.082, 9.796], [-1.693, 4.083, 9.735], [-11.7, 4.086, 9.771], [-6.678, 7.103, 9.796], [-1.693, 7.102, 9.735], [-11.7, 7.099, 9.771], [-8.377, 0.354, 9.796], [-3.355, 0.358, 9.771], [-13.362, 0.354, 9.735], [-5.807, 5.593, 11.244], [-0.814, 5.593, 11.115], [-10.909, 5.593, 11.243], [-9.248, 1.864, 11.244], [-4.146, 1.864, 11.242], [-14.241, 1.864, 11.115], [-5.822, 3.354, 11.273], [-0.826, 3.38, 11.137], [-10.915, 3.381, 11.26], [-9.233, 4.103, 11.274], [-4.14, 4.076, 11.26], [-14.23, 4.077, 11.137], [-9.233, 7.082, 11.274], [-4.14, 7.11, 11.26], [-14.23, 7.108, 11.137], [-5.822, 0.375, 11.273], [-0.826, 0.349, 11.137], [-10.915, 0.347, 11.26], [-6.76, 1.864, 12.644], [-1.545, 1.864, 12.549], [-11.782, 1.864, 12.65], [-6.636, 4.118, 12.68], [-1.535, 4.125, 12.676], [-11.836, 4.087, 12.668], [-6.636, 7.068, 12.68], [-1.535, 7.06, 12.676], [-11.836, 7.098, 12.668], [-8.294, 5.593, 12.644], [-3.274, 5.593, 12.65], [-13.51, 5.593, 12.55], [-8.419, 3.339, 12.681], [-3.22, 3.37, 12.668], [-13.521, 3.331, 12.676], [-8.419, 0.39, 12.681], [-3.22, 0.358, 12.668], [-13.52, 0.397, 12.676], [-1.876, 9.321, 14.932], [-0.001, 7.456, 14.222], [-5.579, 9.321, 14.819], [-3.774, 7.435, 14.709], [-1.818, 5.592, 14.774], [-0.001, 11.185, 14.222], [-9.357, 9.321, 14.063], [-7.528, 7.456, 14.68], [-5.7, 5.592, 14.062], [-3.773, 11.207, 14.709], [-13.24, 9.321, 14.774], [-11.284, 7.478, 14.709], [-9.478, 5.592, 14.819], [-7.528, 11.185, 14.68], [-13.181, 5.592, 14.932], [-11.284, 11.163, 14.709], [-1.873, 11.215, 16.65], [-0.002, 9.321, 16.702], [-5.642, 11.203, 16.631], [-3.755, 9.321, 16.698], [-1.873, 7.427, 16.651], [-0.001, 5.592, 16.702], [-9.415, 11.166, 16.631], [-7.545, 9.321, 16.634], [-5.642, 7.438, 16.631], [-3.773, 5.592, 16.654], [-13.184, 11.155, 16.651], [-11.284, 9.321, 16.654], [-9.415, 7.475, 16.631], [-7.512, 5.592, 16.635], [-13.184, 7.486, 16.651], [-11.302, 5.592, 16.698], [-1.883, 9.321, 18.616], [-0.001, 7.456, 18.616], [-5.647, 9.321, 18.616], [-3.765, 7.456, 18.616], [-1.883, 5.592, 18.616], [-0.001, 11.185, 18.616], [-9.41, 9.321, 18.616], [-7.529, 7.456, 18.616], [-5.647, 5.592, 18.616], [-3.765, 11.185, 18.616], [-13.174, 9.321, 18.616], [-11.292, 7.456, 18.616], [-9.41, 5.592, 18.616], [-7.529, 11.185, 18.616], [-13.174, 5.592, 18.616], [-11.292, 11.185, 18.616], [-1.883, 11.185, 20.534], [-0.001, 9.321, 20.534], [-5.647, 11.185, 20.534], [-3.765, 9.321, 20.534], [-1.883, 7.456, 20.534], [-0.001, 5.592, 20.534], [-9.41, 11.185, 20.534], [-7.529, 9.321, 20.534], [-5.647, 7.456, 20.534], [-3.765, 5.592, 20.534], [-13.174, 11.185, 20.534], [-11.292, 9.321, 20.534], [-9.41, 7.456, 20.534], [-7.529, 5.592, 20.534], [-13.174, 7.456, 20.534], [-11.292, 5.592, 20.534]]}, "run_times": ["search of a film's placings with PET-MAD (172 atoms): 121 s on 16 vCPUs (AMD EPYC).", "r²SCAN+rVV10 relaxation of a slab, 5 runs (64 to 172 atoms): 110 to 879 s each on 16 vCPUs (AMD EPYC, Intel Xeon)."]}